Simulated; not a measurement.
{"formula": "Cs4TlSbCl12", "space_group": "I4_1/amd", "property": "effective masses", "method": {"name": "r²SCAN+rVV10 without spin–orbit coupling or phonons, as the bare bands' conductivity masses, averaged over each edge's carriers at 300 K", "program": "The DFT code and BoltzTraP2 26.3.1", "known_error": "We have no test on bands as narrow as its holes', whose masses depend strongly on the functional, and whose real carriers often hop as small polarons, while in our tests the electrons' masses of 12 semiconductors were 8% off HSE06's."}, "notes": ["A carrier's mass is the harmonic mean over directions.", "The distance to the next band is the least at one k-point, among the states within 0.1 eV of the edge.", "The calculated cell is nearly 8 copies of a smaller one. That folds the bands, so the next band can be the same one, brought from another wavevector.", "The remaining notes are on the crystal's structure and ground state.", "The gap of a halide in r²SCAN+rVV10 is typically 25 to 35% too narrow, by our tests."], "caution": "The crystal's structure or ground state is in some doubt; see the notes after the results.", "values": {"electron_mass_mₑ": 0.86, "electron_masses_by_direction_mₑ": {"in the ab plane": 0.89, "along c": 0.81}, "electron_density_of_states_mass_mₑ": 0.77, "effective_density_of_conduction_states_at_300_K_per_cm3": 1.7e+19, "distance_to_the_next_conduction_band_eV": 0.39, "hole_mass_mₑ": 7.1, "hole_masses_by_direction_mₑ": {"in the ab plane": 8.8, "along c": 5.2}, "hole_density_of_states_mass_mₑ": 6.5, "effective_density_of_valence_states_at_300_K_per_cm3": 4.2e+20, "distance_to_the_next_valence_band_eV": 0.0}, "structure": {"origin_choice": 2, "cell": {"a": 10.295, "c": 20.681}, "sites": [["Cs", "16f", 0.2282, 0, 0], ["Tl", "4a", 0, 0.75, 0.125], ["Sb", "4b", 0, 0.25, 0.375], ["Cl", "8e", 0, 0.25, 0.2591], ["Cl", "8e", 0, 0.25, 0.7494], ["Cl", "16h", 0, -0.0036, 0.871], ["Cl", "16h", 0, 0.0173, 0.3762]], "relaxed_in": "r²SCAN+rVV10", "starting_structure": "a calculated one from the Materials Project"}, "ground_state": {"method": "r²SCAN+rVV10", "program": "dft", "energy_above_hull_meV_per_atom": 0, "magnetic_order": "none"}, "notes_on_the_results": {"notes": ["The remaining notes are on the crystal's structure and ground state.", "Learned potentials relaxed some other structures of this formula and put them higher, and DFT didn't calculate them, so one may still be lower."]}, "run_times": {"this_property": ["r²SCAN+rVV10 single point with band energies, 6 runs (36 atoms, 16 k-points): from 12 s (bands at 1 k-point) to 3.5 min (bands at 320 k-points) on 16 vCPUs (AMD EPYC), summing to 7.9 min.", "BoltzTraP2, band interpolation and Boltzmann transport (36 atoms, 13 bands, 134 irreducible k-points): 3 s on 4 vCPUs (AMD EPYC).", "Together these used 2.1 vCPU-hours."]}}